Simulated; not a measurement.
{"property": "adsorption energy beyond DFT", "adsorbate": "H2S", "adsorbate_name": "hydrogen sulfide", "adsorbate_formula": "H2S", "surface": "bare C54-TiSi₂(001)", "series": ["Adsorption of the hydrides of Si, P, S and Cl on bare C54-TiSi₂(001), changing the element", "Adsorption of the hydrides of group 16 on bare C54-TiSi₂(001), changing the element", "Adsorption of H2S and the thiols, RSH, on bare C54-TiSi₂(001), changing the group R", "Adsorption of H2S on bare silicides and aluminides, changing the compound"], "definition": "The energy of the slab with one adsorbate, less those of the relaxed clean slab and the free adsorbate, so that a negative one means binding. It has no zero-point, thermal or spin–orbit term.", "slab": "The slab was cut from the bulk crystal, with 4 atomic layers. The lowest 2 are held at the bulk's places. Its cell has 32 Ti and 64 Si, and one adsorbate on one side, which is 0.64 per nm².", "structures": "A value beyond DFT is from single points on r²SCAN+rVV10's lattice and structures, and not at its own minimum. The structure with the adsorbate is the lowest found in which it stays whole, from poses that learned potentials proposed. Its S is bonded to 1 Ti of the surface.", "methods": {"RPA": "Exact exchange and the RPA's correlation on PBEsol's orbitals, with PAW, cutoffs of 570 eV for the orbitals and 200 eV for the response, and the DFT code's own corrections for that cutoff and for the mesh. It takes the whole slab, without spin, in a cell 22 Å high, with a shifted 2×2 mesh, and the free adsorbate in a box. The slab has Fermi–Dirac smearing of 0.1 eV.", "the functionals": "Plane-wave PAW DFT, with a dipole correction and Gaussian smearing of 0.2 eV, extrapolated to none. r²SCAN+rVV10 relaxed the slabs at a cutoff of 570 eV with a shifted 2×2 mesh, and their energies are single points with a Γ-centred 3×3 mesh. rev-vdW-DF2, vdW-DF2, optB88-vdW and RPBE each relaxed the lowest structure and its references again, with no search of its own (so a looser form may be lower in it) and with the slab scaled to its own lattice, at 510 eV (570 for vdW-DF2 and optB88-vdW). The free adsorbate is in a box, at Γ with 0.01 eV of smearing. The DFT code's cutoffs are the middle of a smooth edge, and its single points have its search for lower electronic states. The slab's runs have no spin."}, "known_errors": {"beyond DFT": "This sort of face and adsorbate is unchecked against measurements. In tests of convergence alone, a finer mesh or a higher response cutoff moved the RPA by 0.01 eV (1%) on average.", "the functionals": "This sort of face wasn't checked against measurements. On others r²SCAN+rVV10 mostly bound small adsorbates too strongly, with mean errors of 23% for atoms, radicals and CO on bare metals, 31% for other molecules there and 41% on bare conducting compounds. Against the RPA on its own structures, on Cu, Ru, Mo and TiN, r²SCAN+rVV10 bound molecules more strongly by 0.42 eV on average (44%, in 38 cases), and atoms and radicals by 0.45 eV (12%, in 17). rev-vdW-DF2 did so by 21% and 13%. In 70 random cases, two searches that were at least as thorough as this one differed by over 0.05 eV in five (by up to 1.2 eV, or about 50%), and in a sixth only one of them found a minimum with the molecule whole. So a lower structure is missed in a few per cent or more. In 25 cases, 1.3 to 2 times the area moved the energy by 0.02 eV on average (1%), and 0.19 at most. On ten metallic faces two more held layers moved CO's and O's energies by 0.06 eV on average (2%), and by 0.13 at most."}, "notes": ["This four-layer slab takes a slight (2×1) distortion, which is calculated and not a measured one.", "The energies here count from a higher, metastable form.", "In r²SCAN+rVV10 the search also met a lower product of a reaction, so the whole adsorbate is at best metastable."], "adsorption_energy_eV": {"RPA": -0.74, "r²SCAN+rVV10": -0.92, "rev-vdW-DF2": -0.9, "optB88-vdW": -0.93, "RPBE": -0.43}, "agreement": "All the methods agree on the sign.", "structure": {"about": "In Å, from the slab's nearest atom, with z along the outward normal.", "cell_ang": [[12.547, 0.0, 0.0], [-1.763, 12.492, 0.0], [0.0, 0.0, 23.0]], "adsorbate": ["S -0.07 0.06 2.60", "H 1.19 0.35 2.98", "H 0.09 -1.25 2.89"], "nearest_atoms_of_the_slab": ["Ti 0.00 0.00 0.00", "Si 0.86 -2.71 0.02", "Si 2.71 -0.71 -0.08", "Si -1.90 -1.94 0.00", "Si -0.86 2.46 -0.08", "Si 1.66 2.36 -0.07", "Si -2.78 0.45 -0.02", "Ti 4.34 1.65 -0.08", "Ti -1.06 -4.60 -0.07", "Ti 3.60 -3.13 -0.07"]}, "run_times": ["the RPA on PBEsol's orbitals, in the DFT code (99 atoms): 1,781 s on one H100.", "the RPA on PBEsol's orbitals, in the DFT code, 2 runs (3 to 96 atoms): 19 to 405 s each on one H200."]}